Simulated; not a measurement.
{"formula": "RbK2ZrF7", "space_group": "Cm", "property": "Bader charges", "method": {"name": "r²SCAN, with Bader's analysis of the density", "program": "our DFT code", "known_error": "In our tests on over 100 crystals, our DFT code's and VASP's mean charges of an element differed by 0.01 e in the median, and by about 0.3 e at most, in perchlorates, where our DFT code's match a calculation with all the electrons."}, "notes": ["A Bader charge is not an oxidation state: in a salt it's usually smaller, and in an alloy it also counts how the atoms share the space.", "Our own script averages the atoms' charges, and gives any maximum of the density on a bond between two like atoms of a non-metal or metalloid to those atoms.", "The remaining notes are on the crystal's structure and ground state.", "The gap of a halide in r²SCAN is typically 25 to 35% too narrow, by our tests."], "caution": "The crystal's structure or ground state is in some doubt; see the notes after the results.", "structure": {"cell": {"a": 8.653, "b": 8.354, "c": 6.807, "beta": 125.13}, "sites": [["Rb", "2a", 0, 0, 0], ["K", "4b", 0.0047, 0.2642, 0.4988], ["Zr", "2a", 0.4521, 0, 0.9573], ["F", "2a", 0.1555, 0, 0.7406], ["F", "2a", 0.377, 0, 0.1969], ["F", "2a", 0.6241, 0, 0.8362], ["F", "4b", 0.1395, 0.3333, 0.2085], ["F", "4b", 0.3701, 0.2089, 0.7563]], "relaxed_in": "r²SCAN", "starting_structure": "a calculated one from the Open Quantum Materials Database"}, "values": {"mean_charges_e": {"Rb": 0.92, "K": 0.9, "Zr": 2.87, "F": -0.8}, "mean_basin_volumes_Å3": {"Rb": 26.4, "K": 19.6, "Zr": 9.8, "F": 16.4}}, "ground_state": {"method": "r²SCAN", "program": "our DFT code", "energy_above_hull_meV_per_atom": 5, "magnetic_order": "none"}, "notes_on_the_results": {"notes": ["The basins leave out 5% of the cell, where the density is under 0.001 electrons per bohr³.", "The remaining notes are on the crystal's structure and ground state.", "The crystal's relaxation moved far from the starting structure."]}, "run_times": {"this_property": ["Our DFT code, r²SCAN single point with Bader charges (11 atoms, 180 k-points): 34 s on 4 vCPUs (Intel Xeon)."]}}